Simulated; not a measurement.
{"material": "amorphous B₀.₅Ti₀.₅O₁.₅N₀.₁₇ on 4H-SiC", "family": "amorphous insulators on GaN and silicon carbide", "design": {"channel": "4H-SiC", "host": "B", "guest": "Ti", "share": 0.5, "nitrogen": 0.1}, "what": "band alignment of amorphous B₀.₅Ti₀.₅O₁.₅N₀.₁₇ on 4H-SiC(0001)", "method": "The line-up is the mean of 10 stacks in r²SCAN, and the insulator's edges are the median of 6 vibrating cells in dielectric-dependent PBE0. All were quenched with the learned potential PET-MAD. The channel's edges are HSE06's, with spin–orbit coupling. The code is our DFT code, but for the channel's lattice and spin–orbit shift and the permittivity, which are VASP's. The interfaces are abrupt, with no interlayer. A stack has a gap if r²SCAN gives it over 0.3 eV at its one k-point. The others are averaged in, and the barriers are unsound if they are the majority. The optical permittivity is from r²SCAN in VASP.", "check_against_measurements": {"summary": "Barriers for holes were compared with 18 photoemission values from three groups, mostly of simple oxides on GaN. A change of insulator within one group's values was 0.63 eV off, against 1.03 eV for predicting no change, but among the metal oxides alone it was hardly better than predicting no change. Barriers for electrons failed the same check (1.6 eV off, no better than no change), and oxynitrides, the interface's own dipole and the other properties are unchecked.", "properties": {"barrier for holes": {"bar": "missed, with an error in a change of 0.63 eV, where 0.5 was allowed and predicting no change gives 1.03", "least_change_taken_as_resolved": "0.65 eV"}}, "failed": {"barrier for electrons": "an error in a change of 1.63 eV, against a bar of 0.50 and 1.60 for predicting no change"}}, "known_limit": "Against 12 measured cases on GaN and SiC, ten of this method's conduction edges were within about 0.8 eV, as often high as low. MgO's was about 3 eV too low, and that of an oxide of Al and Ti 1.5 eV too high. So a change in the barrier for electrons between insulators was no better than predicting none.", "caveats": ["By our own rule, a cell is partly crystallised if its cations' strongest Bragg peak is over half a perfect crystal's. Glassy ones have 0.15 to 0.4 of it, and some lie between.", "The hybrid's gaps of these glasses can miss those of real films by about 2 eV either way. Silica's is 9.9 eV against a measured 8.9 (Afanas'ev and Stesmans, 2000), and MgO's barriers on GaN are 2.3 eV for holes and 0.1 for electrons, against a measured 1.2 and 2.8 (Supardan and colleagues, 2019)."], "percent_of_stacks_with_a_gap": 100.0, "channel_gap_ev": 3.137, "values": {"electron_barrier_ev": 0.152, "hole_barrier_ev": 1.785, "insulator_gap_ev": 5.074, "density_g_cm3": 2.606, "optical_permittivity": 3.68}, "standard_errors_of_sampling": {"electron_barrier_ev": 0.116, "hole_barrier_ev": 0.11, "insulator_gap_ev": 0.073, "density_g_cm3": 0.047, "optical_permittivity": 0.07}, "partly_crystallised_but_counted_with_the_rest": {"stacks": "0 of 10", "cells_of_the_glass": "0 of 6"}, "definitions": "The barrier for holes is the channel's valence edge less the insulator's, and that for electrons is the insulator's conduction edge less the channel's. By our own rule, the glass's valence edge passes over one filled level for every 20 anions, which in oxides usually puts it 0.2 to 0.7 eV under the highest, and with nitrogen can put it further. Its conduction edge passes over up to as many empty levels that are spread over fewer than ten atoms.", "run_times": ["r²SCAN and HSE06 on the channel's crystal in our DFT code (8 atoms): 8 s on 16 vCPUs (Intel Xeon).", "melt, quench and vibrations of the glass with PET-MAD, 6 runs (117 atoms): 2,244 to 2,780 s each on 4 vCPUs (AMD EPYC).", "r²SCAN relaxation of the glass in our DFT code, 6 runs (117 atoms): 202 to 978 s each on 16 vCPUs (AMD EPYC, Intel Xeon).", "levels of the glass in our DFT code, once with HSE06 and twice with dielectric-dependent PBE0, 6 runs (117 atoms): 269 to 354 s each on 16 vCPUs (AMD EPYC).", "melt and quench of the insulator on the channel with PET-MAD, 10 runs (286 atoms): 1,189 to 1,949 s each on 16 vCPUs (AMD EPYC).", "r²SCAN relaxation of the stack in our DFT code, 10 runs (382 atoms): 259 to 404 s each on 16 vCPUs (AMD EPYC, Intel Xeon)."]}